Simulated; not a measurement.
{"material": "amorphous Si₆₅Al₁₈B₁₇ oxynitride with 64% N", "nominal_atomic_percent": {"Al": 7.55, "B": 7.14, "N": 37.14, "O": 20.89, "Si": 27.28}, "how_its_cells_were_made": "The learned potential PET-MAD-S 1.6 cooled 6 melts of about 100 atoms (starting temperature 4100 to 4300 K) at 110 to 120 K/ps, with its pressure corrected to DFT's, to 45% of their starting temperature, and then to 300 K in a few ps. VASP, in r²SCAN+rVV10 without spin, then relaxed each glass's atoms and volume at 0 K. Springs kept the hot anions from pairing. So fast a quench leaves more disorder than a real glass has, and the composition may really crystallise or unmix.", "cell": "Number 4 of 6. One cell's values scatter about the glass's.", "atoms_in_the_cell": {"Al": 7, "B": 7, "N": 38, "O": 20, "Si": 28}, "structure": {"method": "A learned potential's quench, last relaxed in r²SCAN+rVV10 by our DFT code.", "cubic_cell_side_angstrom": 10.374, "positions_angstrom": {"Al": [[9.74, 6.03, 9.37], [4.58, 9.95, 0.86], [3.64, 6.11, 3.77], [0.04, 2.77, 5.72], [6.46, 9.43, 4.92], [8.36, 4.59, 6.76], [1.37, 5.67, 0.47]], "B": [[3.32, 7.43, 1.56], [4.28, 0.05, 3.63], [10.19, 9.35, 3.45], [4.94, 3.06, 5.14], [3.64, 7.62, 10.03], [3.95, 9.69, 5.86], [7.87, 8.38, 2.84]], "N": [[9.01, 9.32, 7.41], [0.04, 6.3, 5.91], [9.97, 8.83, 4.81], [5.69, 3.16, 1.61], [3.52, 10.36, 2.33], [7.35, 8.0, 4.14], [0.88, 4.93, 2.02], [4.4, 3.94, 6.16], [3.33, 9.99, 4.63], [1.81, 2.23, 8.35], [4.57, 8.0, 0.87], [6.06, 2.36, 5.71], [2.92, 7.62, 2.91], [6.0, 9.84, 7.86], [2.34, 5.36, 4.73], [9.14, 9.06, 2.54], [0.34, 7.31, 8.5], [0.52, 4.64, 9.64], [9.22, 9.44, 10.07], [1.25, 9.83, 8.64], [7.41, 7.93, 1.58], [0.34, 0.93, 6.12], [7.84, 5.93, 5.48], [2.03, 5.11, 7.43], [8.47, 4.3, 1.76], [6.81, 4.11, 7.83], [1.07, 10.02, 2.99], [2.65, 6.93, 0.39], [1.99, 2.8, 5.8], [8.09, 1.73, 0.85], [3.37, 0.04, 7.08], [6.4, 5.66, 0.11], [7.65, 1.96, 3.25], [9.83, 6.38, 3.54], [9.74, 6.76, 0.73], [3.84, 8.17, 8.74], [7.83, 0.3, 5.71], [2.51, 2.59, 2.37]], "O": [[6.48, 8.22, 9.64], [8.34, 5.87, 8.4], [7.83, 1.08, 8.62], [6.55, 5.63, 2.85], [3.89, 4.99, 2.39], [4.99, 2.1, 8.18], [5.89, 6.68, 7.85], [4.1, 0.26, 9.73], [2.11, 7.96, 6.72], [0.29, 3.87, 4.22], [10.05, 3.77, 7.24], [10.1, 1.54, 9.62], [0.01, 2.27, 2.33], [6.04, 0.3, 1.3], [5.6, 0.12, 3.82], [8.6, 2.98, 5.57], [1.78, 0.78, 0.52], [5.06, 6.42, 4.7], [5.03, 8.89, 5.87], [4.5, 2.81, 3.91]], "Si": [[5.55, 8.2, 8.3], [4.14, 3.41, 2.46], [2.74, 4.32, 6.05], [9.64, 5.6, 2.04], [1.16, 6.64, 7.15], [6.74, 4.64, 1.55], [6.75, 5.54, 8.72], [6.2, 7.34, 0.6], [7.51, 1.93, 4.96], [1.04, 3.89, 8.25], [6.65, 1.66, 1.8], [8.72, 0.81, 9.97], [10.13, 8.9, 8.66], [9.01, 8.34, 0.98], [2.52, 9.19, 3.35], [8.81, 2.63, 2.1], [9.61, 10.03, 5.94], [5.61, 3.2, 7.16], [6.62, 6.36, 4.36], [1.09, 3.46, 2.74], [7.61, 10.33, 7.5], [2.01, 0.91, 2.09], [2.55, 9.0, 7.9], [0.67, 5.56, 4.48], [9.11, 7.1, 4.96], [1.23, 1.03, 9.42], [1.89, 1.44, 6.77], [4.7, 0.54, 8.28]]}}, "density": {"method": "The volume that VASP's r²SCAN+rVV10 gave after the learned potential's quench.", "known_error": "It was 4% from the measured density (root mean square) in 45 oxide glasses and dense films.", "g_per_cm3": 2.83}, "thermal_conductivity": {"method": "Calculated by the harmonic theory of Allen and Feldman, in r²SCAN+rVV10 without spin, by our plane-wave PAW DFT code. That relaxed the cell's atoms again at its volume, to 0.003 eV/Å, and found its force constants by perturbation theory, at 500 eV and Γ. They were interpolated to 4×4×4 wavevectors, with the long-ranged forces of the Born charges. A mode's diffusivity sums its couplings to the others by the heat flux, and we gave that sum's delta function a Gaussian's standard deviation of 1.8 meV, which is four spacings of the lower half of the modes. The modes have Bose–Einstein statistics, and the structure is frozen at every temperature. Anharmonicity, the long free paths of sound waves, any electrons' heat and a film's interfaces are left out.", "known_error": "It usually reads low, and it failed its check on films. For about 55 bulk oxide glasses at room temperature, it gave a median 0.8 of the measured value, and 0.65 to 1.1 for eight in ten. About a quarter of those were measured as diffusivities, which we multiplied by our own heat capacities. For 19 oxide and nitride films the median was 0.8 too, but that range was 0.5 to 1.6, and it predicted the changes between one laboratory's films no better than assuming none. In–Zn and In–Ga–Zn oxides read 0.45 to 0.75, and no oxide of Hf or Zr could be checked. Other temperatures are nearly unchecked, and the cold values can be much lower still, as Si₃N₄'s was at 100 K.", "cautions": ["Some of these results are doubtful; see the notes after them."], "at_300_k_w_per_m_k": 1.21, "along_x_y_and_z_at_300_k_w_per_m_k": [1.26, 1.15, 1.22], "by_temperature_w_per_m_k": {"100 K": 0.469, "150 K": 0.736, "200 K": 0.94, "250 K": 1.09, "300 K": 1.21, "400 K": 1.37, "500 K": 1.46, "600 K": 1.53}, "notes_on_the_results": {"cautions": ["In this cell, halving or doubling the Gaussian changes the value at 100 K by 12%."]}}, "dielectric_response": {"method": "Perturbation theory in r²SCAN+rVV10 by our DFT code, on a shifted 2×2×2 mesh, with the ions' part from the harmonic modes at Γ. One soft mode can dominate that part in a cell.", "known_error": "These weren't themselves checked against measurements. In 356 oxide cells both constants were a median 2% above those of a method in VASP, whose static constant erred by about 25% against measured oxides. That one was 1.6 to 1.8 times too high for five of nine films with much La or Zr, and only 0.4 to 0.6 of the four highest measured constants, those of Nb₂O₅, SrTa₂O₆, LaLuO₃ and a bismuth borate.", "electronic_dielectric_constant": 3.48, "static_dielectric_constant": 7.44, "mean_born_charges_e": {"Al": 2.82, "B": 1.95, "N": -2.27, "O": -1.92, "Si": 3.25}}, "run_times": ["r²SCAN+rVV10 relaxation, perturbation theory with a field and Allen–Feldman sums in our DFT code (100 atoms): 332 s on 16 vCPUs (AMD EPYC)."]}